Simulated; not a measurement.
{"formula": "CrSiPO", "space_group": "P4/nmm", "property": "magnetic ground state among collinear orders", "method": {"name": "r²SCAN", "program": "dft", "known_error": "On metals of V to Ni other than oxides and halides in our tests, it told rightly whether a magnet has a net moment or is an antiferromagnet in 82 of 96, made strong magnets' net moments 14% too large on average, and gave moments to 13 of 22 that have no magnetic order."}, "notes": ["The moments are spins alone, and a site's is that within a sphere whose radius is about 0.4 of its atom's shortest bond.", "r²SCAN can give a metal moments that are too large, or that the real one lacks, and can choose the wrong order."], "caution": "Some of these results are doubtful; see the notes after them.", "values": {"magnetic_order": "antiferromagnetic", "kind_of_order_is_decided_in_this_method": true, "net_moment_μB_per_formula_unit": 0.0, "site_moments_μB": {"Cr": [2.86, -2.86]}, "list_of_orders": [{"order": "spins opposed in all of the Cr–Cr pairs at 2.95 Å, none at 4.03 Å and none at 7.99 Å", "energy_meV_per_magnetic_atom": -75}, {"order": "spins opposed in all of the Cr–Cr pairs at 2.95 Å, none at 4.03 Å and all at 7.99 Å", "energy_meV_per_magnetic_atom": -74}, {"order": "the ground state's order (spins opposed in 3/4 of the Cr–Cr pairs at 2.95 Å, half at 4.03 Å and 1/4 at 7.99 Å)", "energy_meV_per_magnetic_atom": -71}, {"order": "spins opposed in 3/4 of the Cr–Cr pairs at 2.95 Å, half at 4.03 Å and 3/4 at 7.99 Å", "energy_meV_per_magnetic_atom": -63}, {"order": "spins opposed in half of the Cr–Cr pairs at 2.95 Å, all at 4.03 Å and half at 7.99 Å", "energy_meV_per_magnetic_atom": -28}, {"order": "parallel spins", "energy_meV_per_magnetic_atom": 0}]}, "structure": {"origin_choice": 2, "cell": {"a": 4.035, "c": 8.007}, "sites": [["Cr", "2c", 0.25, 0.25, 0.5315], ["Si", "2a", 0.75, 0.25, 0], ["P", "2c", 0.25, 0.25, 0.8555], ["O", "2b", 0.75, 0.25, 0.5]], "relaxed_in": "r²SCAN", "starting_structure": "a calculated one from the Open Quantum Materials Database"}, "ground_state": {"method": "r²SCAN", "program": "dft", "energy_above_hull_meV_per_atom": 685}, "notes_on_the_results": {"notes": ["By their coarse meshes of k-points, the list's energies can be several meV off.", "The crystal's relaxation moved far from the starting structure.", "Another structure of this formula, one from OQMD in space group Pmc2_1, lies 292 meV per atom below the crystal.", "Spins are opposed in 3/4 of the Cr–Cr pairs at 2.90 Å and in half at 4.04 Å. The pairs that O bridges at over 140° are Cr–O–Cr at 4.04 Å (166°), half opposed.", "This is the lowest state found from ten collinear starts. The list's distances and energies, per Cr, are from rougher runs with fewer k-points, on the structure relaxed from parallel spins. With the two compared states relaxed and with the full k-points, this state lies 99 meV per Cr below parallel spins. The order that is lowest in the list ends 3.2 meV per Cr above this one. The list leaves out further states, from −61 up.", "In its magnetic order, a distortion strains the crystal by up to 0.4%, which is averaged out in the structure that is given."]}}